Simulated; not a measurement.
{"fragment": "CH2CH2OH", "formula": "C2H5O", "covered_by": "Cl*, 8 in the cell, or 7.8 a nm²", "face": "Ir(111)", "about": "Part of a network of reactions for the thermal atomic layer deposition of Ir on itself. The slab was cut from the crystal at rev-vdW-DF2's lattice (a = 3.859 Å), and is 11.1 Å thick, with its lowest 67% of atoms held. In rev-vdW-DF2's tests of this slab with Cl, CO and an adatom, a finer k-mesh than the energies' moved an energy of adsorption by up to 0.02 eV (1.0%), a wider cell (where the site was the same) by 0.05 eV (2.3%), and more held layers by 0.06 eV (2.9%), where the percentages are of those energies' mean size.", "method": "Plane-wave PAW DFT in our DFT code. rev-vdW-DF2 made the structures and vibrations, from starts that learned potentials proposed, and r²SCAN+rVV10, optB88-vdW and RPBE are single points on those structures. optB88-vdW is close kin to rev-vdW-DF2, so their agreement shows little. RPBE has no dispersion, so it binds large fragments too weakly, to the slab and to each other. A star marks what is adsorbed. Energies are electronic, with no zero-point energy unless they say so. PET-MAD ran with D3 dispersion. The slab is Ir96, with its lowest 64 atoms held, in a cell of 1.03 nm² by 27.5 Å, with a dipole correction. Its k-mesh is 2×2 shifted for structures and 3×3 shifted for energies, which are extrapolated from a Gaussian smearing of 0.2 eV. Each energy had a search for lower electronic states. rev-vdW-DF2's also tested for a magnet, and the other methods have spin only where it found one. In a bond or a structure the slab's atoms are marked (s) and the layer's (l), and z is from the slab's highest atom under the layer alone. Atoms count as bonded within 1.22 times the sum of their covalent radii plus 0.1 Å, and hollows of different stacking aren't told apart. Wavenumbers are with the slab held still, so by the reduced mass the stretch of a bond to one of its atoms is too low, by up to about half where that atom is much the lighter. The layer is held still too, so the stretch of a heavy atom's bond to one of its light atoms can be several times too low. The layer's copies are spectators, and whatever the equation names is added to them. Every structure has that same count, which stay whole on the slab but are arranged anew, and its energy is taken against the layer alone, as its own search arranged it, which needn't be the lowest way. What is added can squeeze the spectators into the rest of a small cell, which can cost more than on a wide face at this coverage. Only a metal atom that is added, bare or in a complex, may bond to spectators, and not if one of its ligands is their like. Any other bond to one counts as another species, and so as another step. Whether such a layer would form, or last at a process's temperature, isn't tested here.", "the_layer_alone_in_rev-vdW-DF2": {"copies_by_their_bonds": {"Cl to 1 Ir": 4, "Cl to 3 Ir": 4}}, "known_errors": ["Against 9 binding energies of H, O and small molecules on Ru, Rh and Ir, derived from measurements, the mean absolute error was 0.33 eV (29% of the mean size) in rev-vdW-DF2, 0.49 (43%) in r²SCAN+rVV10, 0.33 (29%) in optB88-vdW and 0.29 (25%) in RPBE. In rev-vdW-DF2, all of them were too strong. RPBE's error is mostly that of NH₃ and two alkanes, which it binds too weakly or not at all. In rev-vdW-DF2, 7 differences between them of over 0.2 eV (0.61 on average) were 25% off, and 100% had the right sign. So rev-vdW-DF2 missed our pass mark (0.2 eV and 25%, with differences under 50% off and 85% right in sign). Trends between faces are barely tested. No measured case had a halogen, a precursor or a large ligand, or was on Mo or a compound.", "That check is of clean faces. Among spectators only two values were checked, water's binding among O on Ru and CO's barrier to burning among O on Rh (with 0.44 of a layer, against the measured 0.5), and the mean absolute error was 0.18 eV (20% of the mean size) in rev-vdW-DF2, 0.33 (37%) in r²SCAN+rVV10, 0.18 (21%) in optB88-vdW and 0.27 (30%) in RPBE. These are too few for a pass.", "A lower arrangement may exist. A fragment that is no step's reactant has seldom had such a start.", "Of 161 random states and tops on covered faces, a search twice as long from another seed found one lower by over 0.1 eV for 29 (18%), by 1.12 eV at most, and only a higher one for 25. It found one for 1 of the 2 that had none.", "In 14 random cases with no spin in the narrower cells, VASP's r²SCAN+rVV10 gave the saddles' heights over their two ends within 0.008 eV of this program's on average (1.0% of their mean size), and 0.04 eV at worst."], "search": "The learned potential PET-MAD relaxed 72 starts, and then 32 changes to the lowest. Some were set aside, as it bonded to a spectator (24 starts); it broke up (3 starts). Another learned potential relaxed the lowest again. DFT relaxed 3 of the proposed structures.", "reaction": "2 CH4(g) + H2O(g) → CH2CH2OH* + 2.5 H2(g)", "its_energy_eV": {"covered": {"rev-vdW-DF2": 2.03, "r²SCAN+rVV10": 2.13, "optB88-vdW": 1.97, "RPBE": 3.83, "range": "1.86 eV, 75% of their mean size (0.16 eV without RPBE)", "signs": "agree"}, "clean": {"rev-vdW-DF2": 1.15, "r²SCAN+rVV10": 1.1, "optB88-vdW": 1.13, "RPBE": 2.41}}, "rise_from_the_clean_face_eV": {"rev-vdW-DF2": 0.88, "r²SCAN+rVV10": 1.02, "optB88-vdW": 0.84, "RPBE": 1.42, "range": "0.58 eV, 56% of their mean size (0.18 eV without RPBE)", "signs": "agree"}, "in_rev-vdW-DF2": {"bonded": "C to 1 Ir; O to 1 Ir", "bonded_on_the_clean_face": "C to 1 Ir; O to 1 Ir", "bonds_to_the_slab_Å": {"C1–Ir(s)": [2.12], "O7–Ir(s)": [2.15]}, "own_bonds_Å": {"C1–H2": 1.1, "C1–H3": 1.1, "C1–C4": 1.49, "C4–H5": 1.1, "C4–H6": 1.11, "C4–O7": 1.46, "O7–H8": 1.0}, "bader_charge_e": 0.05, "bader_charges_e": {"C1": -0.11, "H2": 0.06, "H3": 0.04, "C4": 0.41, "H5": 0.04, "H6": 0.04, "O7": -1.0, "H8": 0.58}, "work_function_eV": {"the_layer_alone": 6.01, "with_it": 5.61}, "wavenumbers_cm-1": "158 196 247 288 330 444 500 699 801 859 920 1030 1108 1133 1207 1264 1358 1373 1426 2887 2931 2987 3043 3128", "to_the_nearest_spectators_Å": ["H8–Cl(l) 2.01", "H3–Cl(l) 2.41", "H2–Cl(l) 2.58"], "structure_Å": "C1 0.00 0.00 2.13; H2 0.78 -0.65 2.56; H3 -0.98 -0.42 2.39; C4 0.10 1.38 2.68; H5 1.07 1.87 2.44; H6 -0.04 1.40 3.77; O7 -0.99 2.18 2.12; H8 -0.78 3.13 2.38; Ir(s) 0.24 -0.13 0.03; Ir(s) -1.09 2.22 -0.02; Cl(l) 0.63 4.57 2.32; Cl(l) -1.29 -2.81 2.30; Cl(l) 3.19 0.23 2.28"}, "run_times": ["a search for a fragment's layers with the learned potential PET-MAD (112 atoms): 2,053 s on 16 vCPUs (AMD EPYC).", "anneals by molecular dynamics, and relaxations with a learned potential, and not DFT (104 atoms): 101 s on one shared H100.", "relaxations with a learned potential, and not DFT, 2 runs (104 to 112 atoms): 1 to 2 s each on one shared H100.", "rev-vdW-DF2 relaxation of a slab in our DFT code, 8 runs (104 to 112 atoms): 65 to 473 s each on 16 vCPUs (AMD EPYC, Intel Xeon).", "rev-vdW-DF2 single point on a slab in our DFT code, with a search for lower electronic states, 3 runs (104 to 112 atoms): 75 to 647 s each on 16 vCPUs (AMD EPYC).", "a search for a fragment's poses with the learned potential PET-MAD (104 atoms): 1,037 s on 16 vCPUs (AMD EPYC).", "a search for a fragment's poses among spectators with the learned potential PET-MAD (112 atoms): 655 s on 16 vCPUs (Intel Xeon).", "r²SCAN+rVV10 single point on a slab in our DFT code, with a search for lower electronic states, 2 runs (104 to 112 atoms): 242 to 308 s each on 16 vCPUs (AMD EPYC).", "optB88-vdW single point on a slab in our DFT code, with a search for lower electronic states, 2 runs (104 to 112 atoms): 56 to 88 s each on 16 vCPUs (AMD EPYC).", "RPBE single point on a slab in our DFT code, with a search for lower electronic states, 2 runs (104 to 112 atoms): 60 to 123 s each on 16 vCPUs (AMD EPYC, Intel Xeon).", "rev-vdW-DF2 force constants of an adsorbate by finite differences in our DFT code, 2 runs (112 atoms): 810 to 902 s each on 16 vCPUs (AMD EPYC, Intel Xeon)."]}